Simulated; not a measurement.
{"formula": "Rb3CePu2Te6", "space_group": "C2/m", "property": "band gap", "method": {"name": "HSE06, without phonons or spin–orbit coupling", "program": "dft", "known_error": "We have no test on such magnets, and in our tests on four magnetic dioxides of actinides HSE06 missed the measured gap by 0.3 eV on average."}, "notes": ["Whether the gap is direct is judged in the zone of the magnetic cell, which is twice as large as the crystal's primitive cell and folds its bands.", "Spin–orbit coupling, which is left out, splits the 5f bands of plutonium, and may change this gap markedly.", "HSE06 with spin–orbit coupling isn't set up here for magnets.", "The remaining notes are on the crystal's structure and ground state.", "r²SCAN leaves the 4f electron of trivalent Ce at the Fermi level, which can make an insulator a metal. A partly filled 4f shell has several states in r²SCAN, and a calculation can end in one that is up to 0.1 eV per atom above the lowest.", "A partly filled 5f shell has several states in r²SCAN, and a calculation can end in one that is up to 0.1 eV per atom above the lowest, with another gap and another ranking of the magnetic orders.", "Spin–orbit coupling, which is left out, splits the 5f bands of plutonium, and may change the band gap markedly.", "r²SCAN+rVV10 can choose the wrong magnetic order, or give one to a crystal that really has none."], "caution": "The crystal's structure or ground state is in some doubt; see the notes after the results.", "structure": {"cell": {"a": 8.032, "b": 13.89, "c": 8.794, "beta": 107.66}, "sites": [["Rb", "2a", 0, 0, 0], ["Rb", "4g", 0, 0.3345, 0], ["Ce", "2d", 0, 0.5, 0.5], ["Pu", "4h", 0, 0.1668, 0.5], ["Te", "4i", 0.2313, 0, 0.7049], ["Te", "8j", 0.2371, 0.3314, 0.7054]], "relaxed_in": "r²SCAN+rVV10", "starting_structure": "a calculated one from the Alexandria database"}, "values": {"band_gap_eV": 2.19, "gap_type": "indirect, but nearly direct", "least_direct_gap_eV": 2.21, "band_gap_with_spin_orbit_eV": null}, "ground_state": {"method": "r²SCAN+rVV10", "program": "dft", "energy_above_hull_meV_per_atom": 0, "band_gap_eV": 0.45, "magnetic_order": "antiferromagnetic"}, "notes_on_the_results": {"notes": ["The remaining notes are on the crystal's structure and ground state.", "The ground state's moments on plutonium are the spins alone, without the orbital moments that spin–orbit coupling brings. The real moments on plutonium, and their order, may be quite different, or they may vanish."]}, "run_times": {"this_property": ["HSE06 single point with band energies, with its SCF unconverged, 2 runs (24 atoms, 6 k-points, bands at 6 k-points, spin-polarised): 2.1 to 7.2 min each on 32 vCPUs (Intel Xeon).", "PBEsol+U single point, 2 runs (24 atoms, 4 k-points, spin-polarised): 88 s to 13 min each on 4 vCPUs (Intel Xeon).", "PBEsol+U search for the lowest filling of the orbitals (24 atoms, 4 k-points, spin-polarised, light settings): 2.2 min on 16 vCPUs (AMD EPYC).", "HSE06 single point with band energies (24 atoms, 6 k-points, bands at 6 k-points, spin-polarised): 88 min on 32 vCPUs (Intel Xeon).", "Together these used 53 vCPU-hours."]}}